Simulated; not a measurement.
{"formula": "Sc3CuAl3Sn2", "space_group": "P-62m", "property": "optical response and colour of a metal", "method": {"name": "r²SCAN", "program": "dft", "known_error": "In our tests on 21 metals, its reflectance near 633 nm missed the measured one by 4 percentage points in the median, but by 19 to 28 in copper, TiN and AuAl₂, and in an earlier test by 38 in VN."}, "notes": ["The spectrum is that of independent particles, without local fields or spin–orbit coupling. The free electrons' damping isn't calculated, but taken as 0.1 eV. The transitions between bands are smeared by 0.1 eV, and their lifetimes, which would smooth peaks and dips, are left out.", "A reflectance is a flat surface's at normal incidence, and the colour is that of its mirror reflection in daylight. They and ε are means over polarisations. The film is free-standing and has that mean ε, and the sunlight is AM1.5G. The sphere is far smaller than the wavelength, and a value for a range is a mean over photon energy. The dip is the lowest clear local minimum from 390 to 750 nm, and its place is only rough.", "The lowest plasmon is taken as the first energy at which ε₁ rises through zero with an ε₂ under 2, or under 5 if that zero is sharp. The strongest peak of energy loss can lie far higher. Over 8 eV ε₁ often grazes zero, so the plasmon can be many eV wide, and another zero could have counted. Its energy hasn't been tested against measurement."], "values": {"unscreened_plasma_energy_of_free_electrons_eV": 3.69, "least_unscreened_plasma_energy_over_polarisations_eV": 3.26, "polarisation_of_plasmon_and_onset": "across c", "lowest_plasmon_eV": 14.77, "interband_onset_eV": null, "reflectance_percent": {"450 nm": 48, "550 nm": 51, "633 nm": 56, "650 nm": 57}, "permittivity_at_633_nm": {"ε1": -0.14, "ε2": 25}, "dip_in_reflectance": {"wavelength_nm": 460, "reflectance_percent": 48}, "interband_ε2": {"0.5 eV": 22, "0.75 eV": 15, "1 eV": 27, "1.25 eV": 25, "1.5 eV": 27, "2 eV": 24, "3 eV": 18, "5 eV": 9.5}, "plasmonic_quality_−ε1/ε2_at_633_nm": 0.01, "colour_CIELAB": {"L*": 78, "a*": 2, "b*": 4, "C*": 4}, "sunlight_absorbed_by_an_opaque_piece_percent": 46, "daylight_through_a_10_nm_film_percent": 23, "width_of_hyperbolic_range_eV": 0.0, "absorption_of_a_small_sphere_in_water_um2_per_um3": {"400 to 700 nm": 13, "700 to 1350 nm": 4.3}, "mean_interband_ε2_from_800_to_2500_nm": 23}, "structure": {"cell": {"a": 7.052, "c": 4.042}, "sites": [["Sc", "3f", 0.3841, 0, 0], ["Cu", "1a", 0, 0, 0], ["Al", "3g", 0.7743, 0, 0.5], ["Sn", "2d", "1/3", "2/3", 0.5]], "relaxed_in": "r²SCAN", "starting_structure": "a calculated one from the Alexandria database"}, "ground_state": {"method": "r²SCAN", "program": "dft", "energy_above_hull_meV_per_atom": 41, "magnetic_order": "none"}, "notes_on_the_results": {"notes": ["The free electrons' plasma energy is 3.69 eV (3.9 across c and 3.3 along c). The plasmon is given for light polarised across c, where the crystal conducts best. That polarisation's ε₁ first rises through zero at 0.83 eV, but with an ε₂ of 18 that is too damped to count as a plasmon. The lowest zero that is sharp, or has little loss, is the plasmon at 14.77 eV.", "Up to 8 eV, the mean ε₂ of the transitions between bands has a local peak of 29 at 1.7 eV. For light polarised across c, the ε₂ of the transitions between bands is already over 1 at 0.3 eV, the lowest energy that is looked at, so no onset is given. A clear window, in which it stays under 1 just above the plasmon, is looked for only where the plasmon lies under 5 eV.", "At 633 nm, by axis, ε is −1.7 + 29i across c and 3.1 + 16i along c. Depending on the polarisation, it reflects 61% across c and 47% along c, a contrast of 13 points by the unrounded values.", "The absorption of a small sphere of it in water has no strong, clear peak between 0.5 and 5 eV, but rises to 55 μm² per μm³ by 5 eV. The sphere's plasmon needs ε₁ near −3.5 and a small ε₂.", "From 1.89 eV to 3.72 eV, ε₁ is negative for one polarisation and positive for another, and that is the widest of several such stretches. But to count as hyperbolic it has to be larger in size than ε₂ in both, and no such range is 0.05 eV wide. Within that stretch it comes nearest at 3.22 eV, where ε is −2.3 + 15i across c and 3.0 + 19i along c."]}, "run_times": {"this_property": ["r²SCAN single point with independent-particle optics (9 atoms, 396 k-points, 112 bands, k·p interpolation between the k-points): 50 s on 4 vCPUs (AMD EPYC)."]}}